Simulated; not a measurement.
{"formula": "Ba3Pd4In4", "space_group": "Immm", "property": "relaxed structure and formation energy", "method": {"name": "r²SCAN", "program": "dft", "known_error": "On alloys and other crystals with few anions or none in our tests, it missed measured formation enthalpies by 0.05 eV per atom and volumes by 1.5% on average. Its competing phases and elements may have used any of our builds. Put on one zero, their energies agreed within 0.13 meV per atom in nine of ten, but about one magnetic run in fifty ended in another state."}, "notes": ["A learned potential took the relaxation's first steps, and DFT finished it. No distortion of lower symmetry was looked for, except any that an order of spins or orbitals brings, so the crystal may be unstable against one.", "The hull is built from a list of measured and predicted phases of these elements, in the same method. Most of those were relaxed by a learned potential and then loosely by DFT, which in a few left the potential's cell as it was.", "In our tests the cohesive energies of 22 transition metals missed by 0.4 eV per atom on average, and a compound carries its elements' errors in proportion.", "The states at the Fermi level are averaged over about 0.1 eV.", "A label such as Ba1 counts that element's sites, in the structure's order.", "The formation energy is relative to bcc Ba, fcc Pd (ferromagnetic in r²SCAN, unlike the real metal; the moments lower that metal by about 10 meV per Pd atom) and tetragonal In.", "Our list of phases has no other structure of this formula, so none was compared."], "values": {"formation_energy_eV_per_atom": -0.686, "energy_above_hull_meV_per_atom": 6, "cohesive_energy_eV_per_atom": 3.6, "band_gap_eV": 0.0, "states_at_fermi_level_per_eV_per_atom": 0.39, "unenhanced_sommerfeld_coefficient_mJ_per_K2_per_mol_of_atoms": 0.91, "density_g_per_cm3": 7.62, "volume_Å3_per_atom": 25.68, "magnetic_order": "none", "dimensions_of_bonding": 3, "is_polar": false, "nearest_neighbours_Å": {"Pd–In": 2.81, "Ba–Pd": 3.19}, "neighbours": {"Ba1": "6 Pd (4 at 3.19 and 2 at 3.41 Å)", "Ba2": "6 Pd (2 at 3.35 and 4 at 3.39 Å), 6 In (4 at 3.51 and 2 at 3.56 Å) and 1 Ba at 3.53 Å", "Pd1": "2 In at 2.81 Å (152° apart) and 6 Ba (2 at 3.19 and 4 at 3.39 Å)", "Pd2": "6 In (4 at 2.83 and 2 at 2.97 Å) and 3 Ba (2 at 3.35 and 1 at 3.41 Å)", "In": "4 Pd (1 at 2.81, 2 at 2.83 and 1 at 2.97 Å), 3 In (1 at 3.20 and 2 at 3.28 Å) and 3 Ba (2 at 3.51 and 1 at 3.56 Å)"}, "shortest_distances_of_other_pairs_Å": {"Pd–Pd": 3.7}, "lowest_mixture_of_other_formulas": [{"formula": "BaPdIn", "space_group": "C2/m", "share_of_atoms": 0.545, "formation_energy_eV_per_atom": -0.687, "structure_is_from": "Alexandria"}, {"formula": "BaPd3In2", "space_group": "P6mm", "share_of_atoms": 0.273, "formation_energy_eV_per_atom": -0.707, "structure_is_from": "our own calculations"}, {"formula": "BaPdIn2", "space_group": "Cmcm", "share_of_atoms": 0.182, "formation_energy_eV_per_atom": -0.685, "structure_is_from": "the Materials Project"}], "energy_above_that_mixture_meV_per_atom": 6}, "structure": {"cell": {"a": 4.456, "b": 8.268, "c": 15.334}, "sites": [["Ba", "2a", 0, 0, 0], ["Ba", "4j", 0.5, 0, 0.3849], ["Pd", "4h", 0, 0.2236, 0.5], ["Pd", "4i", 0, 0, 0.2221], ["In", "8l", 0, 0.3067, 0.3224]], "relaxed_in": "r²SCAN", "before_relaxation": {"source": "a calculated one from the Alexandria database", "space_group": "Immm", "cell": {"a": 4.513, "b": 8.298, "c": 15.531}, "sites": [["Ba", "2a", 0, 0, 0], ["Ba", "4j", 0.5, 0, 0.3829], ["Pd", "4h", 0, 0.2137, 0.5], ["Pd", "4i", 0, 0, 0.2208], ["In", "8l", 0, 0.3067, 0.3245]]}}, "notes_on_the_results": {"notes": ["The relaxed crystal is itself among the listed phases, one from Alexandria.", "No lower state came from starting with parallel spins."]}, "run_times": {"relaxation_and_ground_state": ["The learned potential PET-MAD, first guess at the structure, which DFT may not use (11 atoms): 13 s on 4 vCPUs (AMD EPYC).", "r²SCAN single point, 4 runs (11 atoms): from 10 s (135 k-points, light settings) to 21 s (135 k-points, spin-polarised, light settings) on 4 vCPUs (AMD EPYC), summing to 61 s.", "r²SCAN single point (11 atoms, 384 k-points): 12 s on 16 vCPUs (AMD EPYC).", "r²SCAN relaxation (11 atoms, 135 k-points, 6 steps): 13 s on 16 vCPUs (AMD EPYC).", "r²SCAN single point with band energies (11 atoms, 192 k-points, bands at 176 k-points): 22 s on 16 vCPUs (AMD EPYC).", "Together these used 17 vCPU-minutes."]}}